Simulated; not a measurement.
{"formula": "C32H32N2O2", "space_group": "P-1", "property": "electric field gradients and quadrupole couplings", "method": {"name": "r²SCAN+rVV10", "program": "dft", "known_error": "In our tests on 74 crystals, 83 quadrupole couplings of various elements lay typically 10% from the measured ones, and within 25% four times in five, though small ones can be far off."}, "notes": ["The gradients are for atoms at rest. Vzz is the tensor's principal value of largest size. A coupling is the size of eQVzz/h, for the isotope's tabulated quadrupole moment Q (Stone, IAEA, INDC(NDS)-0833, 2021). A site's number counts its element's sites in the structure's order.", "Our tests had no ²H, and no ¹⁴N in a molecule. Where water or a CH₃, NH₃ or NH₄ group turns, a measured coupling is an average, and can be far smaller."], "caution": "Some of these results are doubtful; see the notes after them.", "structure": {"cell": {"a": 7.47, "b": 8.405, "c": 10.488, "alpha": 96.59, "beta": 110.34, "gamma": 82.59}, "sites": [["C", "2i", 0.035, 0.1319, 0.4414], ["C", "2i", 0.0637, 0.2685, 0.3768], ["C", "2i", 0.0302, 0.7356, 0.7664], ["C", "2i", 0.0725, 0.9914, 0.6389], ["C", "2i", 0.1078, 0.1194, 0.5824], ["C", "2i", 0.1634, 0.5653, 0.2616], ["C", "2i", 0.1678, 0.3934, 0.4457], ["C", "2i", 0.2188, 0.6993, 0.2254], ["C", "2i", 0.2137, 0.532, 0.3988], ["C", "2i", 0.3051, 0.1837, 0.0039], ["C", "2i", 0.3142, 0.9806, 0.1606], ["C", "2i", 0.3252, 0.807, 0.327], ["C", "2i", 0.3246, 0.6413, 0.4984], ["C", "2i", 0.3671, 0.3426, 0.9859], ["C", "2i", 0.3807, 0.1397, 0.1518], ["C", "2i", 0.3797, 0.776, 0.4644], ["H", "2i", 0.0804, 0.4854, 0.1805], ["H", "2i", 0.1793, 0.719, 0.1186], ["H", "2i", 0.1483, 0.1882, 0.9665], ["H", "2i", 0.1572, 0.9862, 0.12], ["H", "2i", 0.1292, 0.9873, 0.7487], ["H", "2i", 0.1913, 0.2104, 0.6505], ["H", "2i", 0.2301, 0.3871, 0.5554], ["H", "2i", 0.3129, 0.3707, 0.879], ["H", "2i", 0.3549, 0.0865, 0.9414], ["H", "2i", 0.3696, 0.8843, 0.1009], ["H", "2i", 0.3131, 0.4422, 0.0434], ["H", "2i", 0.3292, 0.2335, 0.2158], ["H", "2i", 0.3677, 0.6177, 0.6052], ["H", "2i", 0.4623, 0.8603, 0.5417], ["H", "2i", 0.5232, 0.3402, 1.0218], ["H", "2i", 0.5378, 0.1327, 0.1913], ["O", "2i", 0.3794, 0.943, 0.3006], ["N", "2i", 0.1104, 0.7453, 0.8832]], "relaxed_in": "r²SCAN+rVV10", "starting_structure": "a measured one from the Crystallography Open Database"}, "values": {"sites": {"C1": {"Vzz_1e21_V_per_m2": 2.3, "asymmetry": 0.75}, "C2": {"Vzz_1e21_V_per_m2": -1.46, "asymmetry": 0.68}, "C3": {"Vzz_1e21_V_per_m2": -3.86, "asymmetry": 0.11}, "C4": {"Vzz_1e21_V_per_m2": 2.73, "asymmetry": 0.18}, "C5": {"Vzz_1e21_V_per_m2": 2.58, "asymmetry": 0.18}, "C6": {"Vzz_1e21_V_per_m2": 3.15, "asymmetry": 0.1}, "C7": {"Vzz_1e21_V_per_m2": 3.33, "asymmetry": 0.09}, "C8": {"Vzz_1e21_V_per_m2": 2.31, "asymmetry": 0.32}, "C9": {"Vzz_1e21_V_per_m2": 1.91, "asymmetry": 0.5}, "C10": {"Vzz_1e21_V_per_m2": -0.52, "asymmetry": 0.92}, "C11": {"Vzz_1e21_V_per_m2": 4.56, "asymmetry": 0.04}, "C12": {"Vzz_1e21_V_per_m2": -3.77, "asymmetry": 0.09}, "C13": {"Vzz_1e21_V_per_m2": 3.05, "asymmetry": 0.27}, "C14": {"Vzz_1e21_V_per_m2": 0.55, "asymmetry": 0.65}, "C15": {"Vzz_1e21_V_per_m2": -0.46, "asymmetry": 0.8}, "C16": {"Vzz_1e21_V_per_m2": 2.38, "asymmetry": 0.3}, "H1": {"Vzz_1e21_V_per_m2": 2.86, "asymmetry": 0.08, "isotope": "2H", "quadrupole_coupling_size_MHz": 0.198, "highest_NQR_line_MHz": 0.152}, "H2": {"Vzz_1e21_V_per_m2": 2.77, "asymmetry": 0.09, "isotope": "2H", "quadrupole_coupling_size_MHz": 0.191, "highest_NQR_line_MHz": 0.148}, "H3": {"Vzz_1e21_V_per_m2": 2.72, "asymmetry": 0.02, "isotope": "2H", "quadrupole_coupling_size_MHz": 0.188, "highest_NQR_line_MHz": 0.142}, "H4": {"Vzz_1e21_V_per_m2": 2.61, "asymmetry": 0.08, "isotope": "2H", "quadrupole_coupling_size_MHz": 0.181, "highest_NQR_line_MHz": 0.139}, "H5": {"Vzz_1e21_V_per_m2": 2.85, "asymmetry": 0.08, "isotope": "2H", "quadrupole_coupling_size_MHz": 0.197, "highest_NQR_line_MHz": 0.152}, "H6": {"Vzz_1e21_V_per_m2": 2.93, "asymmetry": 0.09, "isotope": "2H", "quadrupole_coupling_size_MHz": 0.202, "highest_NQR_line_MHz": 0.156}, "H7": {"Vzz_1e21_V_per_m2": 2.84, "asymmetry": 0.08, "isotope": "2H", "quadrupole_coupling_size_MHz": 0.196, "highest_NQR_line_MHz": 0.151}, "H8": {"Vzz_1e21_V_per_m2": 2.83, "asymmetry": 0.03, "isotope": "2H", "quadrupole_coupling_size_MHz": 0.196, "highest_NQR_line_MHz": 0.148}, "H9": {"Vzz_1e21_V_per_m2": 2.73, "asymmetry": 0.02, "isotope": "2H", "quadrupole_coupling_size_MHz": 0.189, "highest_NQR_line_MHz": 0.143}, "H10": {"Vzz_1e21_V_per_m2": 2.64, "asymmetry": 0.08, "isotope": "2H", "quadrupole_coupling_size_MHz": 0.182, "highest_NQR_line_MHz": 0.14}, "H11": {"Vzz_1e21_V_per_m2": 2.81, "asymmetry": 0.03, "isotope": "2H", "quadrupole_coupling_size_MHz": 0.194, "highest_NQR_line_MHz": 0.147}, "H12": {"Vzz_1e21_V_per_m2": 2.73, "asymmetry": 0.01, "isotope": "2H", "quadrupole_coupling_size_MHz": 0.189, "highest_NQR_line_MHz": 0.142}, "H13": {"Vzz_1e21_V_per_m2": 2.85, "asymmetry": 0.07, "isotope": "2H", "quadrupole_coupling_size_MHz": 0.197, "highest_NQR_line_MHz": 0.151}, "H14": {"Vzz_1e21_V_per_m2": 2.79, "asymmetry": 0.08, "isotope": "2H", "quadrupole_coupling_size_MHz": 0.193, "highest_NQR_line_MHz": 0.148}, "H15": {"Vzz_1e21_V_per_m2": 2.74, "asymmetry": 0.02, "isotope": "2H", "quadrupole_coupling_size_MHz": 0.189, "highest_NQR_line_MHz": 0.143}, "H16": {"Vzz_1e21_V_per_m2": 2.71, "asymmetry": 0.01, "isotope": "2H", "quadrupole_coupling_size_MHz": 0.188, "highest_NQR_line_MHz": 0.141}, "O": {"Vzz_1e21_V_per_m2": 16.4, "asymmetry": 0.63, "isotope": "17O", "quadrupole_coupling_size_MHz": 10.2, "highest_NQR_line_MHz": 2.86}, "N": {"Vzz_1e21_V_per_m2": -7.69, "asymmetry": 0.11, "Vzz_axis": "towards a neighbouring C", "isotope": "14N", "quadrupole_coupling_size_MHz": 3.8, "highest_NQR_line_MHz": 2.95}}}, "ground_state": {"method": "r²SCAN+rVV10", "program": "dft", "energy_above_hull_meV_per_atom": 183, "magnetic_order": "none"}, "notes_on_the_results": {"notes": ["By Löwdin's projections, N's p orbital along the axis of Vzz holds 1.49 electrons, and the two across it 1.13 each on average. These counts move charge from anions to cations, so they compare only between sites with like neighbours, and to about 0.03 electron. In our tests such counts followed large changes of a gradient, but not always those of about 10%.", "Where the asymmetry is near 1, Vzz's sign and axis say little.", "The remaining notes are on the crystal's structure and ground state.", "The crystal's relaxation moved far from the starting structure.", "Its volume ends 7% smaller than in the measured structure from which it began. The calculation leaves out thermal and zero-point expansion.", "In our tests on crystals of molecules, so narrow a gap in r²SCAN+rVV10 was typically 25 to 40% narrower than HSE06's, which may itself be too narrow."]}, "run_times": {"this_property": ["r²SCAN+rVV10 single point with electric field gradients (68 atoms, 75 k-points): 24 s on 16 vCPUs (AMD EPYC).", "r²SCAN+rVV10 single point (68 atoms, 75 k-points): 36 s on 16 vCPUs (AMD EPYC).", "Together these used 16 vCPU-minutes."]}}